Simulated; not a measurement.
{"formula": "TaV2", "space_group": "Fd-3m", "property": "surface energy and work function", "of": {"face": "(1 0 0)", "termination": "half a plane of V, with Ta at 0.89 Å beneath it as cut"}, "method": {"name": "r²SCAN on a slab", "program": "dft", "known_error": "In our r²SCAN tests, work functions were 0.2 eV too low on average and up to 0.7 (37 faces of 16 crystals), and five elements' mean surface energies within 21% of measurement; compounds' are untested."}, "notes": ["The surface stress is rough: in our test on one face of a metal, it went from 0.8 to 1.9 N/m with the mesh and the thickness.", "The cut leaves half of one plane on each side, and a face that ends in a whole plane can have very different values.", "The cut breaks 39.7 Ta–V (2.94 Å), 15.9 V–V (2.51 Å) and 7.9 Ta–Ta (3.07 Å) bonds per nm², for the two new faces together.", "The slab is bare and stoichiometric. A learned potential (PET-OMat) chose its cut and starting positions, from which r²SCAN relaxed it. A reconstruction may have been missed, and no other thickness was tried.", "The values leave out spin–orbit coupling.", "The remaining notes are on the crystal's structure and ground state.", "A real form can lie above another if it is made at high pressure or temperature. DFT can also misrank two forms, as r²SCAN puts rutile above anatase, and hcp Co above bcc."], "structure": {"origin_choice": 2, "cell": {"a": 7.099}, "sites": [["Ta", "8a", 0.125, 0.125, 0.125], ["V", "16d", 0.5, 0.5, 0.5]], "relaxed_in": "r²SCAN", "starting_structure": "a measured one from the Crystallography Open Database", "slab": {"atoms": 48, "thickness_A": 14.2, "surface_cell": {"a": 5.02, "b": 10.04, "gamma": 90.0}}}, "values": {"surface_energy_J_per_m2": 2.95, "work_function_eV": 3.86, "tensile_surface_stress_averaged_over_directions_N_per_m": 2.9, "outer_atoms_move_out_from_slab_middle_A": {"V": -0.12}}, "ground_state": {"method": "r²SCAN", "program": "dft", "energy_above_hull_meV_per_atom": 15, "magnetic_order": "none"}, "notes_on_the_results": {"notes": ["Another cut of this face gives 3.02 J/m², as the mean of its two sides.", "The remaining notes are on the crystal's structure and ground state.", "The crystal lies 15 meV per atom above another structure of this formula, one built by analogy in space group P6_3/mmc."]}, "run_times": {"this_property": ["The learned potential PET-OMat, screening and relaxations of candidate slabs, 3 runs (at most 112 atoms): from 47 s (1 face) to 2.6 min (7 faces) on 16 vCPUs (AMD EPYC), summing to 4.6 min.", "r²SCAN relaxation in a fixed cell, 5 runs (cell with vacuum): from 97 s (24 atoms, 64 k-points, 5 steps) to 17 min (60 atoms, 20 k-points, 10 steps) on 16 vCPUs (AMD EPYC), summing to 44 min.", "r²SCAN single point, 7 runs: from 42 s (24 atoms, 121 k-points, cell with vacuum) to 3.0 min (60 atoms, 42 k-points, cell with vacuum) on 16 vCPUs, summing to 11 min.", "r²SCAN single point, 3 runs (6 atoms): from 68 s (1,936 k-points) to 3.9 min (3,751 k-points) on 4 vCPUs (Intel Xeon), summing to 6.5 min.", "Together these used 16 vCPU-hours.", "These runs were for 5 cuts of its faces together."]}}